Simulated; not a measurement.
{"formula": "Ta3MnRu4", "space_group": "Pmmm", "property": "plasma frequency and Fermi velocity", "method": {"name": "r²SCAN", "program": "The DFT code and BoltzTraP2 26.3.1", "known_error": "In our tests on 28 metals, its plasma frequencies missed the measured ones by 13% in the median and were mostly too high, most of all in the magnets Fe and FeSn, at 1.7 and 2.6 times the measured."}, "notes": ["BoltzTraP2 interpolated the bands from 1056 irreducible k-points. The sums over the Fermi surface are at 300 K, without spin–orbit coupling. The plasma frequency is Drude's, unscreened. All electrons are taken to have one mean free path λ, which isn't calculated. Correlations that make electrons heavier are left out.", "These are the figures of the magnetic order that is given, and can change much with that order.", "The remaining notes are on the crystal's structure and ground state.", "r²SCAN can give a metal moments that are too large, or that the real one lacks, and can choose the wrong order."], "structure": {"cell": {"a": 3.196, "b": 4.386, "c": 8.735}, "sites": [["Ta", "1a", 0, 0, 0], ["Ta", "2r", 0, 0.5, 0.2614], ["Mn", "1c", 0, 0, 0.5], ["Ru", "1f", 0.5, 0.5, 0], ["Ru", "1h", 0.5, 0.5, 0.5], ["Ru", "2s", 0.5, 0, 0.2455]], "relaxed_in": "r²SCAN", "starting_structure": "a calculated one from the Alexandria database"}, "values": {"plasma_frequency_eV": 3.25, "rms_fermi_velocity_1e5_m_per_s": 3.97, "resistivity_times_mean_free_path_1e-16_ohm_m2": 20.7, "lowest_plasma_frequency_eV": 1.72, "highest_plasma_frequency_eV": 4.01, "resistivity_times_mean_free_path_along_best_axis_1e-16_ohm_m2": 13.5, "resistivity_times_mean_free_path_along_worst_axis_1e-16_ohm_m2": 71.3, "spin_polarisation_of_current_percent": 8}, "ground_state": {"method": "r²SCAN", "program": "dft", "energy_above_hull_meV_per_atom": 5, "magnetic_order": "ferrimagnetic", "kind_of_order_is_decided_in_this_method": false}, "notes_on_the_results": {"notes": ["The plasma frequency is 4.01 eV along a, 3.56 along b and 1.72 along c, with a root mean square of 3.25.", "The resistivity times λ is 13.5 × 10⁻¹⁶ Ω m² along a, 17.7 along b and 71.3 along c, with a harmonic mean of 20.7.", "The mean plasma frequency is 2.39 eV for the majority spin and 2.21 eV for the minority spin, which add in squares. In these sums the two spins have 0.22 and 0.17 states per eV and atom, with root-mean-square velocities of 3.86 and 4.11 × 10⁵ m/s. With one relaxation time, the current's spin polarisation is 8%, in favour of the majority spin."]}, "run_times": {"this_property": ["r²SCAN single point with band energies, 11 runs (16 atoms, 352 k-points, spin-polarised): from 57 s (bands at 70 k-points) to 2.2 min (bands at 320 k-points) on 16 vCPUs (AMD EPYC), summing to 15 min.", "BoltzTraP2, band interpolation and Boltzmann transport, 4 runs (16 atoms): from 8 s (29 bands, 70 irreducible k-points) to 16 s (34 bands, 1,056 irreducible k-points) on 4 vCPUs (AMD EPYC), summing to 42 s.", "Together these used 4.0 vCPU-hours."]}}